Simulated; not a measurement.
{"material": "amorphous SiO₂/largely crystalline HfO₂ with an oxide layer of Ac, at 10.9×10¹⁴ cations/cm²", "family": "thinner and thicker dipole layers between amorphous silica and largely crystalline hafnia", "design": {"dopant": "Ac", "codopant": null, "share": 50, "cations": 12}, "added_cations_1e14_per_cm2": {"Ac": 10.88}, "method": "Learned potentials made this structure. NEP89 quenched the two films, and PET-MAD relaxed them, and then, with every mass set to 25 u, melted the middle of the stack at 5000 K, held it at 3200 K for 4.5 ps, cooled it to 1400 K in 9 ps and then to 100 K, and relaxed it. r²SCAN at 500 eV (PAW, Γ point, dipole correction) then relaxed it for up to 12 steps, towards 0.12 eV/Å. Atoms tagged 0 stayed where the potentials put them, and those tagged 2 moved as one body. The undoped stacks' and crystalline oxides' values were calculated beforehand in the DFT code, with the same PAW files. A threshold shift is the vacuum step of a blank, which is the same stack with a layer of HfO₂, less this stack's. The blank's layer has as many cations as this one. What HSE06 adds to the blank is taken from a blank with eight. No cell was tested for whether bonds still join the silica to the hafnia.", "check_against_measurements": "At this dose the method failed its check. With La, Al and Y, mean shifts from the blank were 0.37 V off, where predicting no shift gives 0.29, though the three came out in the measured order. From the stack with no layer, which wasn't the check's zero, they were 0.20 V off. The measured values were interpolated or scaled from other doses, and the other elements and quantities are unchecked at this one. No measured shift was compared for Ac.", "limits": "There is no silicon channel, gate metal or fixed charge, and the layer was put at the interface by hand. The potentials have no explicit long-range electrostatics. PET-MAD's energies favour large dipoles more than r²SCAN's do, so it probably exaggerates differences between layers. The slab's free faces can set its gap. The melt's height is fixed by an assumed volume for each oxide, which the added thickness mostly repeats.", "note": "This is one small glass. Its step scatters from glass to glass by 0.6 to 1.2 V, depending on the layer, so only the mean of many is a prediction. A state's shares are as the DFT code divides it among the atoms, and another division would give other shares.", "zero_of_the_shifts": "The blank only adds HfO₂ to HfO₂, which should shift nothing, yet its vacuum step lies 0.41 ± 0.05 V from that of the stack with no layer, for an unknown cause. So the zero of these shifts is unsure by about that much, and those from the blank were mostly more negative than the measured ones.", "threshold_shift_of_all_cells_V": {"mean": -0.761, "standard_error": 0.081, "cells": 127, "mean_from_the_stack_with_no_layer": -0.349}, "r2SCAN": {"vacuum_step_hafnia_less_silica_eV": -1.044, "slab_gap_eV": 3.646, "highest_filled_state_shares": {"O": 0.89, "Si": 0.0, "Hf": 0.0, "Ac": 0.11}, "lowest_empty_state_shares": {"O": 0.41, "Si": 0.0, "Hf": 0.59, "Ac": 0.01}, "threshold_shift_V": -0.394, "largest_force_left_eV_per_angstrom": 0.077, "dopants": {"Ac": {"effective_coordination_number": 5.93, "oxygen_bond_angstrom": 2.55, "share_of_its_oxygens_on_Si": 0.41, "share_of_its_oxygens_on_Hf": 0.49}}, "Si_O_Si_bridges": 42, "oxygens_on_one_Si": 12, "O_O_bonds": 0}, "structure_from_the_learned_potentials": {"cell_angstrom": [10.5, 10.5, 32.0], "elements": "O Si Si O O Si Si O O Si O O O O O O Si Si O O O O O Si O O O O O Si O O Si Si Si O O O O O Si O Si O O Si O Si O O O O O O Si Si Si O Si O Si O O O O O Si Si Si O O O O O Hf O O O O O Hf O Hf O Hf O O O O Hf O O O O O Hf O Hf Hf O Hf O O Hf Hf O O O O Hf O O Hf O O Hf Hf O Hf Hf O Hf Hf O O O Hf O O O O Hf O Hf O O Hf Hf O O O O O O O O Ac Ac O O Ac Ac Ac O Ac O O Ac Ac O O Ac O O Ac O O O O O Ac O Ac O", "tags": "100010010110110111110011000011111010011100101100100110011100101100100111222212212121221211222221122221211212112212211212111111212112211222111111111111111111111111111111111111", "positions_angstrom": [[0.521, 3.049, 10.707], [0.858, 0.258, 6.768], [0.683, 7.931, 6.42], [0.767, 7.976, 8.05], [10.108, 2.961, 13.123], [5.648, 7.048, 6.674], [1.409, 3.101, 6.833], [6.356, 6.748, 16.083], [6.904, 7.275, 5.622], [3.822, 3.51, 11.953], [2.906, 4.662, 12.757], [8.52, 2.298, 8.295], [6.568, 1.432, 10.045], [5.332, 9.196, 16.012], [2.857, 6.079, 8.14], [6.112, 1.237, 14.276], [9.328, 7.709, 15.578], [6.569, 8.303, 16.471], [9.118, 7.68, 11.39], [3.119, 3.298, 10.524], [10.346, 3.455, 6.575], [1.143, 9.414, 5.886], [4.871, 6.366, 13.119], [9.375, 9.29, 11.521], [4.306, 6.373, 6.018], [8.108, 4.556, 7.074], [7.948, 8.412, 7.707], [8.141, 2.042, 5.822], [7.934, 10.153, 11.52], [7.614, 2.58, 9.627], [9.549, 5.098, 11.68], [1.974, 8.177, 9.98], [6.039, 5.308, 12.652], [8.178, 8.204, 6.086], [6.495, 0.023, 10.841], [1.36, 10.481, 8.291], [1.685, 6.778, 5.892], [5.302, 4.134, 11.803], [6.255, 9.393, 9.704], [3.904, 2.198, 12.884], [8.206, 0.493, 6.376], [6.148, 6.028, 7.823], [9.786, 3.457, 11.632], [6.993, 0.261, 7.471], [9.073, 6.741, 14.311], [4.813, 0.867, 13.377], [1.627, 2.932, 8.42], [8.802, 3.104, 6.899], [10.224, 9.634, 10.155], [5.395, 8.51, 7.404], [6.852, 3.969, 9.325], [8.473, 2.739, 11.019], [3.515, 6.432, 10.856], [9.749, 0.4, 6.89], [2.838, 5.842, 6.546], [1.696, 3.706, 9.835], [8.538, 6.231, 11.008], [6.705, 4.663, 13.966], [6.639, 9.308, 8.139], [1.596, 1.596, 6.2], [3.372, 6.297, 12.471], [2.412, 4.269, 6.26], [7.1, 6.062, 11.72], [6.778, 8.467, 18.075], [9.667, 7.594, 5.896], [8.064, 9.692, 5.381], [2.404, 6.604, 9.641], [0.899, 9.18, 9.141], [7.376, 5.182, 8.391], [8.377, 6.009, 9.405], [8.06, 8.787, 15.779], [1.398, 5.319, 9.955], [4.635, 6.513, 24.808], [4.305, 8.263, 26.619], [3.156, 10.013, 26.193], [7.114, 4.763, 26.572], [10.379, 1.306, 19.114], [9.558, 8.266, 26.616], [7.157, 10.017, 24.613], [3.237, 4.536, 22.364], [0.493, 1.264, 25.086], [3.805, 9.739, 21.637], [5.75, 4.763, 25.094], [1.143, 8.261, 22.784], [3.16, 3.013, 26.19], [1.862, 4.769, 26.569], [9.8, 4.907, 19.142], [7.162, 6.507, 24.611], [3.675, 0.124, 14.268], [7.462, 9.898, 22.49], [4.633, 3.013, 24.8], [4.631, 10.016, 24.808], [9.884, 6.517, 24.803], [1.86, 1.264, 26.559], [9.557, 4.769, 26.619], [2.107, 10.157, 22.467], [3.061, 1.625, 21.713], [8.413, 6.514, 26.196], [5.748, 1.266, 25.097], [9.555, 1.259, 26.614], [8.411, 3.014, 26.201], [8.468, 4.7, 22.667], [1.907, 3.017, 24.606], [1.941, 3.041, 22.565], [4.766, 4.905, 21.063], [7.163, 3.014, 24.615], [1.236, 3.218, 17.277], [9.883, 3.018, 24.811], [0.816, 3.097, 20.907], [9.914, 1.248, 21.151], [9.877, 10.014, 24.798], [7.116, 8.263, 26.565], [9.89, 4.703, 21.213], [1.907, 10.011, 24.606], [1.912, 6.513, 24.606], [7.296, 3.0, 22.458], [7.331, 6.568, 22.527], [4.302, 1.268, 26.618], [4.972, 1.022, 21.156], [3.159, 6.512, 26.194], [6.192, 6.324, 20.664], [7.824, 5.261, 15.482], [2.118, 6.37, 22.463], [3.637, 6.76, 21.27], [0.721, 4.778, 22.935], [8.704, 2.975, 20.812], [0.498, 4.768, 25.092], [0.876, 6.38, 20.901], [1.864, 8.266, 26.563], [5.963, 4.856, 22.893], [8.724, 8.277, 22.718], [8.411, 10.013, 26.195], [7.113, 1.268, 26.574], [10.11, 8.291, 21.164], [6.154, 8.219, 22.941], [4.304, 4.759, 26.613], [0.497, 8.267, 25.088], [5.745, 8.265, 25.094], [5.735, 3.001, 21.013], [5.951, 1.237, 22.965], [10.084, 8.007, 19.103], [0.739, 1.276, 22.913], [7.134, 4.436, 17.176], [6.302, 10.063, 20.851], [8.466, 1.255, 22.629], [2.28, 0.216, 16.898], [1.187, 6.292, 18.288], [9.685, 10.036, 17.713], [0.243, 8.419, 15.808], [0.943, 10.053, 20.894], [2.328, 1.994, 18.933], [4.664, 8.416, 19.822], [1.924, 1.905, 15.345], [3.925, 4.615, 19.211], [7.863, 6.366, 18.844], [9.155, 6.595, 16.774], [5.358, 0.118, 11.996], [5.556, 1.001, 16.891], [2.854, 8.668, 15.615], [10.196, 1.102, 15.749], [9.965, 9.822, 12.903], [8.69, 1.055, 13.995], [2.163, 5.763, 15.967], [7.837, 1.058, 17.217], [9.293, 2.999, 17.641], [3.96, 2.769, 16.546], [2.315, 7.135, 13.312], [9.409, 4.128, 15.445], [8.817, 6.55, 21.022], [8.932, 9.97, 20.826], [0.665, 5.384, 14.123], [4.485, 0.792, 19.175], [4.331, 5.034, 16.885], [3.268, 7.56, 17.889]]}, "structure_after_r2SCAN": {"cell_angstrom": [10.5, 10.5, 32.0], "elements": "O Si Si O O Si Si O O Si O O O O O O Si Si O O O O O Si O O O O O Si O O Si Si Si O O O O O Si O Si O O Si O Si O O O O O O Si Si Si O Si O Si O O O O O Si Si Si O O O O O Hf O O O O O Hf O Hf O Hf O O O O Hf O O O O O Hf O Hf Hf O Hf O O Hf Hf O O O O Hf O O Hf O O Hf Hf O Hf Hf O Hf Hf O O O Hf O O O O Hf O Hf O O Hf Hf O O O O O O O O Ac Ac O O Ac Ac Ac O Ac O O Ac Ac O O Ac O O Ac O O O O O Ac O Ac O", "tags": "100010010110110111110011000011111010011100101100100110011100101100100111222212212121221211222221122221211212112212211212111111212112211222111111111111111111111111111111111111", "positions_angstrom": [[0.592, 3.022, 10.685], [0.858, 0.258, 6.768], [0.683, 7.931, 6.42], [0.767, 7.976, 8.05], [10.212, 2.913, 13.081], [5.648, 7.048, 6.674], [1.409, 3.101, 6.833], [6.538, 6.744, 15.945], [6.904, 7.275, 5.622], [3.913, 3.508, 11.843], [3.024, 4.68, 12.623], [8.52, 2.298, 8.295], [6.593, 1.42, 10.032], [5.469, 9.143, 15.786], [2.857, 6.079, 8.14], [6.14, 1.249, 14.094], [9.463, 7.723, 15.269], [6.759, 8.321, 16.224], [9.169, 7.666, 11.263], [3.211, 3.316, 10.408], [10.346, 3.455, 6.575], [1.143, 9.414, 5.886], [5.002, 6.349, 13.006], [9.39, 9.265, 11.497], [4.306, 6.373, 6.018], [8.108, 4.556, 7.074], [7.948, 8.412, 7.707], [8.141, 2.042, 5.822], [7.949, 10.115, 11.479], [7.627, 2.585, 9.642], [9.627, 5.059, 11.596], [1.985, 8.181, 9.963], [6.146, 5.26, 12.565], [8.178, 8.204, 6.086], [6.52, 0.001, 10.82], [1.36, 10.481, 8.291], [1.685, 6.778, 5.892], [5.405, 4.088, 11.714], [6.261, 9.375, 9.684], [3.924, 2.177, 12.744], [8.206, 0.493, 6.376], [6.148, 6.028, 7.823], [9.85, 3.414, 11.617], [6.993, 0.261, 7.471], [9.176, 6.697, 14.055], [4.83, 0.847, 13.25], [1.627, 2.932, 8.42], [8.802, 3.104, 6.899], [10.235, 9.663, 10.133], [5.395, 8.51, 7.404], [6.852, 3.969, 9.325], [8.524, 2.728, 10.99], [3.634, 6.457, 10.751], [9.749, 0.4, 6.89], [2.838, 5.842, 6.546], [1.745, 3.712, 9.829], [8.625, 6.197, 10.944], [6.812, 4.615, 13.866], [6.639, 9.308, 8.139], [1.596, 1.596, 6.2], [3.503, 6.31, 12.372], [2.412, 4.269, 6.26], [7.174, 6.02, 11.606], [7.106, 8.574, 17.804], [9.667, 7.594, 5.896], [8.064, 9.692, 5.381], [2.442, 6.616, 9.642], [0.899, 9.18, 9.141], [7.376, 5.182, 8.391], [8.448, 5.979, 9.333], [8.189, 8.803, 15.411], [1.446, 5.328, 9.967], [4.89, 6.388, 24.615], [4.56, 8.137, 26.426], [3.411, 9.888, 26.0], [7.368, 4.638, 26.379], [10.496, 1.179, 18.931], [9.813, 8.14, 26.423], [7.411, 9.891, 24.42], [3.442, 4.408, 22.187], [0.747, 1.138, 24.893], [4.03, 9.625, 21.48], [6.004, 4.637, 24.901], [1.364, 8.133, 22.605], [3.414, 2.887, 25.997], [2.116, 4.643, 26.376], [9.908, 4.822, 18.988], [7.417, 6.382, 24.418], [3.707, 0.106, 14.136], [7.694, 9.788, 22.289], [4.887, 2.888, 24.606], [4.886, 9.89, 24.615], [10.138, 6.391, 24.61], [2.115, 1.138, 26.366], [9.812, 4.643, 26.426], [2.326, 10.046, 22.258], [3.277, 1.507, 21.555], [8.667, 6.388, 26.003], [6.002, 1.14, 24.904], [9.81, 1.134, 26.421], [8.665, 2.889, 26.008], [8.67, 4.579, 22.486], [2.162, 2.892, 24.413], [2.136, 2.923, 22.357], [4.952, 4.794, 20.873], [7.417, 2.888, 24.421], [1.369, 3.412, 17.245], [10.138, 2.892, 24.617], [1.002, 2.974, 20.721], [10.122, 1.126, 20.945], [10.131, 9.888, 24.605], [7.371, 8.137, 26.371], [10.074, 4.594, 21.013], [2.162, 9.885, 24.412], [2.166, 6.387, 24.413], [7.514, 2.87, 22.247], [7.533, 6.444, 22.317], [4.556, 1.142, 26.425], [5.174, 0.915, 20.967], [3.414, 6.387, 26.001], [6.394, 6.207, 20.467], [7.991, 5.257, 15.337], [2.332, 6.241, 22.254], [3.862, 6.647, 21.116], [0.924, 4.65, 22.764], [8.897, 2.84, 20.644], [0.752, 4.642, 24.898], [1.087, 6.223, 20.714], [2.118, 8.14, 26.37], [6.177, 4.736, 22.726], [8.944, 8.164, 22.542], [8.665, 9.887, 26.002], [7.368, 1.142, 26.38], [10.331, 8.161, 20.962], [6.374, 8.099, 22.773], [4.558, 4.634, 26.42], [0.751, 8.141, 24.895], [6.0, 8.139, 24.901], [5.964, 2.888, 20.833], [6.182, 1.12, 22.792], [10.282, 7.872, 18.94], [0.957, 1.155, 22.74], [7.297, 4.442, 17.027], [6.539, 9.976, 20.67], [8.697, 1.13, 22.459], [2.511, 0.196, 16.787], [1.397, 6.0, 18.078], [9.726, 9.892, 17.55], [0.374, 8.414, 15.55], [1.16, 9.926, 20.704], [2.505, 1.93, 18.697], [4.886, 8.329, 19.618], [2.048, 1.874, 15.162], [4.052, 4.413, 19.119], [8.074, 6.378, 18.629], [9.286, 6.648, 16.515], [5.324, 0.047, 11.892], [5.586, 0.946, 16.665], [2.975, 8.56, 15.484], [10.399, 1.086, 15.714], [9.989, 9.729, 12.881], [8.727, 0.992, 14.076], [2.356, 5.808, 15.738], [7.929, 1.016, 16.743], [9.414, 2.908, 17.472], [4.045, 2.768, 16.373], [2.452, 7.177, 13.166], [9.563, 4.129, 15.325], [9.021, 6.444, 20.866], [9.142, 9.842, 20.648], [0.798, 5.365, 14.003], [4.67, 0.66, 19.04], [4.56, 5.037, 16.751], [3.592, 7.325, 17.755]]}, "run_times": ["melt and quench of 2 cells with the learned potential PET-MAD, 64 runs (174 atoms): 2,699 to 5,147 s each on 4 vCPUs (AMD EPYC, Intel Xeon).", "r²SCAN relaxation, 128 runs (174 atoms): 419 to 4,135 s each on 16 vCPUs (AMD EPYC, Intel Xeon).", "a step, with no result as it stopped with an error, 8 runs: 7 to 9 s each on 16 vCPUs (AMD EPYC, Intel Xeon)."]}